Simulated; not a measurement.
{"formula": "MnSnTe2", "space_group": "R-3m", "property": "plasma frequency and Fermi velocity", "method": {"name": "r²SCAN+rVV10", "program": "The DFT code and BoltzTraP2 26.3.1", "known_error": "In our tests on 28 metals, its plasma frequencies missed the measured ones by 13% in the median and were mostly too high, most of all in the magnets Fe and FeSn, at 1.7 and 2.6 times the measured."}, "notes": ["BoltzTraP2 interpolated the bands from 299 irreducible k-points. The sums over the Fermi surface are at 300 K, without spin–orbit coupling. The plasma frequency is Drude's, unscreened. All electrons are taken to have one mean free path λ, which isn't calculated. Correlations that make electrons heavier are left out.", "These are the figures of the magnetic order that is given, and can change much with that order.", "The remaining notes are on the crystal's structure and ground state.", "r²SCAN+rVV10 can give a metal moments that are too large, or that the real one lacks, and can choose the wrong order."], "caution": "Some of these results are doubtful; see the notes after them.", "values": {"plasma_frequency_eV": 0.75, "rms_fermi_velocity_1e5_m_per_s": 3.62, "resistivity_times_mean_free_path_1e-16_ohm_m2": 341, "lowest_plasma_frequency_eV": 0.73, "highest_plasma_frequency_eV": 0.79, "resistivity_times_mean_free_path_along_best_axis_1e-16_ohm_m2": 292, "resistivity_times_mean_free_path_along_worst_axis_1e-16_ohm_m2": 373}, "structure": {"cell": {"a": 4.279, "c": 21.269}, "sites": [["Mn", "3a", 0, 0, 0], ["Sn", "3b", 0, 0, 0.5], ["Te", "6c", 0, 0, 0.2588]], "relaxed_in": "r²SCAN+rVV10", "starting_structure": "a calculated one from the Alexandria database"}, "ground_state": {"method": "r²SCAN+rVV10", "program": "dft", "energy_above_hull_meV_per_atom": 54, "magnetic_order": "antiferromagnetic"}, "notes_on_the_results": {"notes": ["The plasma frequency is 0.73 eV in the ab plane and 0.79 along c, with a root mean square of 0.75. On their own k-mesh, these sums have 0.046 states per eV and atom at the Fermi level.", "The resistivity times λ is 373 × 10⁻¹⁶ Ω m² in the ab plane and 292 along c, with a harmonic mean of 341.", "In this method it has few carriers, whose number rests on a slight overlap of the bands, so these figures are only rough.", "The remaining notes are on the crystal's structure and ground state.", "A non-collinear magnetic order, of which none was calculated, is likely to be lower."]}, "run_times": {"this_property": ["r²SCAN+rVV10 single point with band energies, 5 runs (8 atoms, 1,024 k-points, spin-polarised): from 16 s (bands at 49 k-points) to 37 s (bands at 320 k-points) on 16 vCPUs (AMD EPYC), summing to 2.4 min.", "BoltzTraP2, band interpolation and Boltzmann transport, 3 runs (8 atoms): from 2 s (4 bands, 49 irreducible k-points) to 4 s (6 bands, 299 irreducible k-points) on 4 vCPUs (AMD EPYC), summing to 9 s.", "Together these used 38 vCPU-minutes."]}}